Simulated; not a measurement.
{"formula": "BaZrO3", "space_group": "I4/mcm", "property": "spin–orbit splittings at the band edges", "method": {"name": "r²SCAN with spin–orbit coupling", "program": "dft", "known_error": "In our tests on 11 semiconductors with no atom heavier than tellurium, r²SCAN's split-off energies were typically 5% under the measured ones (in Carrier and Wei, arXiv:cond-mat/0403409), while its gaps are usually too narrow, and its spin splittings have had only one test against measurement (Sakano et al., arXiv:1205.3005)."}, "notes": ["The bands, and so the gap, were made self-consistent with spin–orbit coupling, with no atom moved.", "The crystal has an inversion, which with time reversal keeps every level twofold, so no band's spins are split.", "The remaining notes are on the crystal's structure and ground state.", "The gap in r²SCAN is typically 20 to 30% too narrow, by our tests."], "structure": {"cell": {"a": 5.945, "c": 8.412}, "sites": [["Ba", "4b", 0, 0.5, 0.25], ["Zr", "4c", 0, 0, 0], ["O", "4a", 0, 0, 0.25], ["O", "8h", 0.2428, 0.7428, 0]], "relaxed_in": "r²SCAN", "starting_structure": "a calculated one from the Materials Project"}, "values": {"r²SCAN_gap_without_the_coupling_eV": 3.74, "r²SCAN_gap_with_the_coupling_eV": 3.71, "valence_top_at": "Γ", "conduction_bottom_at": "Γ", "valence_spin_splitting_meV": 0, "valence_spin_splitting_coefficient_α_eV_Å": 0, "conduction_split_off_energy_eV": 0.083, "conduction_spin_splitting_meV": 0, "conduction_spin_splitting_coefficient_α_eV_Å": 0}, "measured": ["Measured on BaZrO3 (Pm-3m): band gap 4.97 eV (powder, 295 K, diffuse reflectance).", "Measured on BaZrO3 (Pm-3m): band gap 4.93 eV (powder, diffuse reflectance).", "Measured on BaZrO3 (Pm-3m): band gap 5.1 eV (powder, UV-vis diffuse reflectance)."], "ground_state": {"method": "r²SCAN", "program": "dft", "energy_above_hull_meV_per_atom": 0, "magnetic_order": "none"}, "notes_on_the_results": {"notes": ["Without the coupling, the conduction edge at Γ has three levels within 5.5 meV. With it, the second pair of levels there lies 3.5 meV higher than the first, and the third 85 meV higher. That fits one threefold level which the crystal field has split, with a split-off energy of 83 meV, though the levels' orbitals weren't examined.", "Without the coupling, the valence edge isn't a threefold level that lies clear of the other bands, so it gets no split-off energy."]}, "run_times": {"this_property": ["r²SCAN+SOC single point with band energies (10 atoms, 75 k-points, with a search for the band edges): 32 s on 16 vCPUs (AMD EPYC)."]}}